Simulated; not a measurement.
{"molecule": "CoOI", "what": "How iodooxocobalt ionises, takes up an electron and breaks into ions, in the gas", "formula": "CoIO", "about": "Each species is calculated as one molecule in vacuum, in its lowest form found. Molecules are chosen to fill series, and some have never been made.", "series": ["The ions of MOI, in the gas", "The ions of Co(O)X, in the gas", "The ions of CoOIₙ, in the gas", "Ions by the loss of O from MOI, in the gas", "Ions by the loss of O from Co(O)X, in the gas", "Ions by the loss of O from CoOIₙ, in the gas", "Ions by the loss of I from MOI, in the gas", "Ions by the loss of X from Co(O)X, in the gas"], "method": {"program": "PySCF 2.15.1, with density fitting. Our own code converges most of its orbitals, by direct minimisation, moves the atoms, and does some of its sums in a faster order.", "structures": "Relaxed in ωB97X-D3(BJ) and def2-TZVP (def2-SVP on C and H past 12 atoms), with core potentials beyond Kr, and with diffuse s and p functions for an anion. Differences of its forces gave the harmonic vibrations. Hirshfeld's charges and spins rest on spherical, spin-restricted Hartree–Fock atoms in their ground configurations, with fractional fillings.", "search": "A neutral's shapes, conformers and spins were searched with the learned potential OrbMol-v2, and then with DFT. Each ion was relaxed in its likely spins, first in def2-SVP, from the neutral's structure, from forms that the potential proposed and, with up to 8 atoms, from stretched and bent ones. It's the lowest form that any start reached, even if its bonds changed. Other isomers weren't searched for, and may lie lower.", "energies": "Differences of single points on those structures, with all electrons and scalar relativity (X2C), in x2c-TZVPPall with diffuse s, p and d functions (on H, x2c-TZVPall with a diffuse s). Each electronic state is the lowest found in ωB97X-D3(BJ), and the other methods start from it. Open shells are unrestricted, and so is a singlet where that was found to lower it. The main method is ωB97M-V, whose VV10 term is added after convergence, and B2GP-PLYP is a double hybrid. Each species has the spin that is lowest in ωB97M-V, unless all three other functionals put another lower. PBE0, and r²SCAN more so, tend to spread a hole or an extra electron too widely, which makes such ions too stable. An anion counts only if it holds its electron, in ωB97M-V and at its own structure, since the energy of one that doesn't depends on the basis.", "CCSD(T)": "On BHandHLYP's determinant of the same state, in x2c-QZVPPall with diffuse s to f functions (on H, x2c-TZVPPall with diffuse s and p). The empty orbitals are cut to the natural ones with fillings over about 10⁻⁴, and MP2 adds the rest. The valence is correlated, with the outer core of groups 1 to 12 and the filled d shell of groups 13 and 14. It isn't extrapolated to a complete basis.", "shared_terms": "Every method's value includes the same spin–orbit shift, from two-component X2C with Boettger's screening, in a split-valence basis, with 30% exact and 70% non-collinear Slater exchange, whose spin part is scaled where a transition metal's spin would otherwise change. In tests that scaling itself lowered a state by up to 0.14 eV (2% of an ionisation energy), and which states had it isn't recorded. The shift can also miss much of a degenerate level's lowering, which matters most in small radicals of heavy metals. Adiabatic values and thresholds are for 0 K, with the same unscaled zero-point energies. Vertical ones have none. An affinity is positive where the anion lies below the neutral.", "neutrals_whose_search_was_refined_in_PBE0-D3(BJ)_in_dft": ["CoI"]}, "checks_against_measurements": ["On 24 measured vertical ionisation energies of transition metals' compounds (d⁰ and d¹⁰ halides and oxides, metallocenes and two carbonyls), ωB97M-V is off by a mean of 0.22 eV (2.3%), which passes the limit of 5% that was set beforehand, as do its trends. It had no case like this one, so this counts as unchecked.", "On 23 measured adiabatic ionisation energies of transition metals' compounds (small oxides, carbonyls, Cp compounds and three monofluorides), ωB97M-V is off by a mean of 0.22 eV (2.9%), which passes the limit of 5% that was set beforehand, as do its trends. It had no case like this one, so this counts as unchecked.", "On 36 measured adiabatic electron affinities of transition metals' compounds (mostly oxides and carbonyls, with only two halides), ωB97M-V is off by a mean of 0.20 eV (9.8%), which passes the limit of 12% that was set beforehand, as do its trends. It had no case like this one, so this counts as unchecked.", "On 14 measured vertical detachment energies (two thirds of them of metal halides' closed-shell anions), ωB97M-V is off by a mean of 0.13 eV (2.7%), but that is too few to judge. It gave no value for 1 more. Its mean signed error is -2.0%, and its largest is 0.22 eV. Its differences between related molecules are 17% off, and 5 of the 5 that are clearly not zero have the right sign. The other methods' mean errors are PBE0-D3(BJ) 11.1% on 14, r²SCAN-D4 15.0% on 14, B2GP-PLYP-D3(BJ) 5.4% on 14, CCSD(T) 1.2% on 14.", "On 16 measured thresholds of dissociative ionisation (of halomethanes, three hydrides and three carbonyls), ωB97M-V is off by a mean of 0.25 eV (2.1%), which passes the limit of 3% that was set beforehand, as do its trends. It had no case like this one, so this counts as unchecked.", "Vertical affinities and the other thresholds have no check of their own."], "check_of_the_search": "120 of these molecules, of up to 25 atoms, were drawn at random and calculated again from other starts, with twice the search. Of 63 main-group ones, 59 kept their ionisation energies and adiabatic affinity within 0.05 eV (about 0.5% of an ionisation energy), and in 1 a value changed by over 0.2 eV or only one search found the ion. Of 57 with a transition metal, 54 kept their ionisation energies and adiabatic affinity within 0.05 eV (about 0.5% of an ionisation energy), and in none a value changed by over 0.2 eV or only one search found the ion.", "check_in_a_second_code": "Psi4 1.11 repeated ωB97M-V's single points for 56 small molecules drawn at random, from its own first guess and with no search for the electronic state. Of 99 adiabatic ionisation energies and affinities, 88 agree within 0.02 eV (about 0.2% of an ionisation energy, or 1% of an affinity), and 9 differ by over 0.1 eV. In 8 of those Psi4's total energies are the higher, as they would be if it stopped in a higher state. The median difference is 0.3 meV. ", "doubts": ["ωB97X-D3(BJ)'s bonds from iodine to heavy atoms are often 1 to 2% shorter than PBE0-D3(BJ)'s, and probably too short and stiff. We estimate that this lowers every method's vertical affinity and detachment energy by about 0.05 eV for each iodine, and by up to 0.3 eV (10 to 17%) in SnI4.", "Some of these results are doubtful; see the notes after them."], "ionisation": {"vertical_ionisation_energy": {"eV": {"ωB97M-V": 9.65, "PBE0-D3(BJ)": 9.7, "r²SCAN-D4": 9.64, "B2GP-PLYP-D3(BJ)": 9.72, "CCSD(T)": 9.7}, "agreement": "They agree on its sign, and span 0.08 eV (1% of ωB97M-V's).", "of_which_eV": {"spin–orbit": -0.31}}, "adiabatic_ionisation_energy": {"the_ion_is": "rearranged", "eV": {"ωB97M-V": 9.22, "PBE0-D3(BJ)": 9.4, "r²SCAN-D4": 9.82, "B2GP-PLYP-D3(BJ)": 9.8, "CCSD(T)": 9.58}, "agreement": "They agree on its sign, and span 0.60 eV (7% of ωB97M-V's).", "of_which_eV": {"zero-point": 0.01, "spin–orbit": -0.05}}, "the_ion's_relaxation_from_the_neutral's_structure_in_ωB97M-V_eV": -0.69, "the_orbital_that_is_emptied_in_ωB97M-V": {"percent_on": {"I 5p": 96}, "rms_radius_Å": 1.6, "without_that_electron_it_is_a": "quartet"}, "notes": ["CoOI⁺ has 1 new O–I contact at a bonding distance (1.97 Å).", "A spectrum is unlikely to show the adiabatic value, since that form is so unlike the neutral, and a barrier may lie between them.", "In the search's def2-SVP, the lowest form with the neutral's bonds is a quartet 0.5 eV higher, which may not be a minimum."]}, "attachment": {"vertical_electron_affinity": {"eV": {"ωB97M-V": 2.96, "PBE0-D3(BJ)": 2.7, "r²SCAN-D4": 2.61, "B2GP-PLYP-D3(BJ)": 2.53, "CCSD(T)": 2.81}, "agreement": "They agree on its sign, and span 0.43 eV (15% of ωB97M-V's).", "of_which_eV": {"spin–orbit": -0.01}}, "adiabatic_electron_affinity": {"eV": {"ωB97M-V": 3.02, "PBE0-D3(BJ)": 2.75, "r²SCAN-D4": 2.66, "B2GP-PLYP-D3(BJ)": 2.57, "CCSD(T)": 2.87}, "agreement": "They agree on its sign, and span 0.45 eV (15% of ωB97M-V's).", "of_which_eV": {"zero-point": 0.0, "spin–orbit": -0.01}}, "anion's_vertical_detachment_energy": {"eV": {"ωB97M-V": 3.09, "PBE0-D3(BJ)": 2.82, "r²SCAN-D4": 2.72, "B2GP-PLYP-D3(BJ)": 2.62, "CCSD(T)": 2.93}, "agreement": "They agree on its sign, and span 0.47 eV (15% of ωB97M-V's).", "of_which_eV": {"spin–orbit": -0.01}}, "the_ion's_relaxation_from_the_neutral's_structure_in_ωB97M-V_eV": -0.06, "the_extra_electron's_orbital_in_the_relaxed_anion_in_ωB97M-V": {"percent_on": {"Co 3d": 58, "Co 4s": 29, "O 2p": 11}, "rms_radius_Å": 1.3, "without_that_electron_it_is_a": "quintet"}}, "breaking": {"a_threshold_is": "The least energy that an electron has to bring, for two parts at rest in their lowest forms. An ion can appear later than that, since no barrier or rate of breaking is calculated, and attachment happens only at the molecule's resonances, which aren't calculated either. A negative threshold means that the step gives out energy. To break a bond into neutrals or an ion pair, an electron usually has to excite the molecule first, which can take several eV more than the energy given. Only the breaks that are listed were calculated, and another, such as one within a ligand or the loss of H2 or HX, may need less.", "breaks": [{"parts": [{"species": "CoI", "name": "cobalt monoiodide", "spins": {"CoI": "triplet", "CoI⁺": "quartet", "CoI⁻": "quartet"}, "in_ωB97M-V_eV": {"adiabatic ionisation energy": 8.39, "adiabatic electron affinity": 1.44}}, {"species": "O", "name": "oxygen atom", "spins": {"O": "triplet", "O⁺": "quartet", "O⁻": "doublet"}, "in_ωB97M-V_eV": {"adiabatic ionisation energy": 13.79, "adiabatic electron affinity": 1.47}}], "thresholds": [{"bond dissociation energy at 0 K": "CoOI → CoI + O", "eV": {"ωB97M-V": 3.76, "PBE0-D3(BJ)": 4.05, "r²SCAN-D4": 4.73, "B2GP-PLYP-D3(BJ)": 4.05, "CCSD(T)": 4.4}, "agreement": "They agree on its sign, and span 0.97 eV (26% of ωB97M-V's).", "of_which_eV": {"zero-point": -0.06, "spin–orbit": -0.01}}, {"dissociative ionisation": "e⁻ + CoOI → CoI⁺ + O + 2 e⁻", "eV": {"ωB97M-V": 12.15, "PBE0-D3(BJ)": 12.17, "r²SCAN-D4": 12.83, "B2GP-PLYP-D3(BJ)": 12.67, "CCSD(T)": 12.66}, "agreement": "They agree on its sign, and span 0.68 eV (6% of ωB97M-V's).", "of_which_eV": {"zero-point": -0.06, "spin–orbit": -0.04}, "dissociation_energy_of_CoOI⁺_into_these_in_ωB97M-V_eV": 2.93}, {"dissociative ionisation": "e⁻ + CoOI → CoI + O⁺ + 2 e⁻", "eV": {"ωB97M-V": 17.55, "PBE0-D3(BJ)": 17.88, "r²SCAN-D4": 18.42, "B2GP-PLYP-D3(BJ)": 17.7, "CCSD(T)": 17.91}, "agreement": "They agree on its sign, and span 0.87 eV (5% of ωB97M-V's).", "of_which_eV": {"zero-point": -0.06, "spin–orbit": -0.01}, "dissociation_energy_of_CoOI⁺_into_these_in_ωB97M-V_eV": 8.33}, {"dissociative attachment": "e⁻ + CoOI → CoI⁻ + O", "eV": {"ωB97M-V": 2.32, "PBE0-D3(BJ)": 2.5, "r²SCAN-D4": 3.04, "B2GP-PLYP-D3(BJ)": 3.06, "CCSD(T)": 2.86}, "agreement": "They agree on its sign, and span 0.74 eV (32% of ωB97M-V's).", "of_which_eV": {"zero-point": -0.07, "spin–orbit": 0.01}, "dissociation_energy_of_CoOI⁻_into_these_in_ωB97M-V_eV": 5.34}, {"dissociative attachment": "e⁻ + CoOI → CoI + O⁻", "eV": {"ωB97M-V": 2.3, "PBE0-D3(BJ)": 2.68, "r²SCAN-D4": 3.24, "B2GP-PLYP-D3(BJ)": 2.67, "CCSD(T)": 3.01}, "agreement": "They agree on its sign, and span 0.94 eV (41% of ωB97M-V's).", "of_which_eV": {"zero-point": -0.06, "spin–orbit": -0.01}, "dissociation_energy_of_CoOI⁻_into_these_in_ωB97M-V_eV": 5.31}, {"ion pair": "e⁻ + CoOI → CoI⁺ + O⁻ + e⁻", "eV": {"ωB97M-V": 10.68, "PBE0-D3(BJ)": 10.8, "r²SCAN-D4": 11.34, "B2GP-PLYP-D3(BJ)": 11.29, "CCSD(T)": 11.27}, "agreement": "They agree on its sign, and span 0.66 eV (6% of ωB97M-V's).", "of_which_eV": {"zero-point": -0.06, "spin–orbit": -0.04}}]}, {"parts": [{"species": "CoO", "name": "cobalt monoxide", "spins": {"CoO": "quartet", "CoO⁺": "quintet", "CoO⁻": "quintet"}, "in_ωB97M-V_eV": {"adiabatic ionisation energy": 8.7, "adiabatic electron affinity": 1.51}}, {"species": "I", "name": "iodine atom", "spins": {"I": "doublet", "I⁺": "triplet", "I⁻": "singlet"}, "in_ωB97M-V_eV": {"adiabatic ionisation energy": 10.32, "adiabatic electron affinity": 2.92}}], "thresholds": [{"bond dissociation energy at 0 K": "CoOI → CoO + I", "eV": {"ωB97M-V": 2.63, "PBE0-D3(BJ)": 2.93, "r²SCAN-D4": 3.02, "B2GP-PLYP-D3(BJ)": 3.52, "CCSD(T)": 2.76}, "agreement": "They agree on its sign, and span 0.89 eV (34% of ωB97M-V's).", "of_which_eV": {"zero-point": -0.02, "spin–orbit": -0.29}}, {"dissociative ionisation": "e⁻ + CoOI → CoO⁺ + I + 2 e⁻", "eV": {"ωB97M-V": 11.33, "PBE0-D3(BJ)": 11.52, "r²SCAN-D4": 11.68, "B2GP-PLYP-D3(BJ)": 11.6, "CCSD(T)": 11.44}, "agreement": "They agree on its sign, and span 0.35 eV (3% of ωB97M-V's).", "of_which_eV": {"zero-point": -0.03, "spin–orbit": -0.29}, "dissociation_energy_of_CoOI⁺_into_these_in_ωB97M-V_eV": 2.11}, {"dissociative ionisation": "e⁻ + CoOI → CoO + I⁺ + 2 e⁻", "eV": {"ωB97M-V": 12.96, "PBE0-D3(BJ)": 13.29, "r²SCAN-D4": 13.41, "B2GP-PLYP-D3(BJ)": 13.79, "CCSD(T)": 13.01}, "agreement": "They agree on its sign, and span 0.83 eV (6% of ωB97M-V's).", "of_which_eV": {"zero-point": -0.02, "spin–orbit": -0.5}, "dissociation_energy_of_CoOI⁺_into_these_in_ωB97M-V_eV": 3.73}, {"dissociative attachment": "e⁻ + CoOI → CoO⁻ + I", "eV": {"ωB97M-V": 1.12, "PBE0-D3(BJ)": 1.37, "r²SCAN-D4": 1.45, "B2GP-PLYP-D3(BJ)": 1.57, "CCSD(T)": 1.2}, "agreement": "They agree on its sign, and span 0.45 eV (40% of ωB97M-V's).", "of_which_eV": {"zero-point": -0.03, "spin–orbit": -0.29}, "dissociation_energy_of_CoOI⁻_into_these_in_ωB97M-V_eV": 4.13}, {"dissociative attachment": "e⁻ + CoOI → CoO + I⁻", "eV": {"ωB97M-V": -0.29, "PBE0-D3(BJ)": -0.04, "r²SCAN-D4": 0.02, "B2GP-PLYP-D3(BJ)": 0.61, "CCSD(T)": -0.18}, "agreement": "They disagree on its sign, and span 0.90 eV (310% of ωB97M-V's).", "of_which_eV": {"zero-point": -0.02, "spin–orbit": 0.02}, "dissociation_energy_of_CoOI⁻_into_these_in_ωB97M-V_eV": 2.72}, {"ion pair": "e⁻ + CoOI → CoO⁺ + I⁻ + e⁻", "eV": {"ωB97M-V": 8.4, "PBE0-D3(BJ)": 8.55, "r²SCAN-D4": 8.68, "B2GP-PLYP-D3(BJ)": 8.69, "CCSD(T)": 8.5}, "agreement": "They agree on its sign, and span 0.29 eV (3% of ωB97M-V's).", "of_which_eV": {"zero-point": -0.03, "spin–orbit": 0.02}}]}], "notes": ["In ωB97M-V the lowest dissociative ionisation here is e⁻ + CoOI → CoO⁺ + I + 2 e⁻, at 11.33 eV. It's the lowest in the other methods too.", "In ωB97M-V the lowest dissociative attachment here is e⁻ + CoOI → CoO + I⁻, at -0.29 eV. It's the lowest in the other methods too."]}, "structures": [{"species": "CoOI", "spin": "quintet", "⟨S²⟩_in_ωB97M-V": 6.02, "spins_relaxed": ["singlet", "triplet", "quintet"], "starts_relaxed": {"by the learned potential": 26, "by DFT": 16}, "in_ωB97X-D3(BJ)": {"parts": [{"part": "Co", "count": 1, "Hirshfeld_charge_e": 0.5, "Hirshfeld_spin": 2.87}, {"part": "O", "count": 1, "distances_Å": {"Co–O": 1.617}, "Hirshfeld_charge_e": -0.28, "Hirshfeld_spin": 1.02}, {"part": "I", "count": 1, "distances_Å": {"Co–I": 2.443}, "Hirshfeld_charge_e": -0.21, "Hirshfeld_spin": 0.11}], "angles_degrees": {"I–Co–O": [180]}, "zero_point_energy_eV": 0.081, "harmonic_wavenumbers_cm⁻¹": "81 82 262 881", "atoms_Å": "Co 0.000 0.000 0.000; O -1.230 0.556 0.892; I 1.855 -0.856 -1.339"}}, {"species": "CoOI⁺", "spin": "quartet", "⟨S²⟩_in_ωB97M-V": 3.78, "spins_relaxed": ["doublet", "quartet", "sextet"], "starts_relaxed": {"by the learned potential": 40, "by DFT": 16}, "in_ωB97X-D3(BJ)": {"parts": [{"part": "Co", "count": 1, "Hirshfeld_charge_e": 0.81, "Hirshfeld_spin": 2.5}, {"part": "O", "count": 1, "distances_Å": {"Co–O": 1.768}, "Hirshfeld_charge_e": -0.25, "Hirshfeld_spin": 0.27}, {"part": "I", "count": 1, "distances_Å": {"Co–I": 2.602}, "Hirshfeld_charge_e": 0.44, "Hirshfeld_spin": 0.23}], "angles_degrees": {"I–Co–O": [49]}, "zero_point_energy_eV": 0.087, "harmonic_wavenumbers_cm⁻¹": "168 576 660", "atoms_Å": "Co 0.000 0.000 0.000; O 1.051 0.544 1.314; I 2.584 -0.122 0.281"}}, {"species": "CoOI⁻", "spin": "quartet", "⟨S²⟩_in_ωB97M-V": 3.78, "spins_relaxed": ["doublet", "quartet", "sextet"], "starts_relaxed": {"by the learned potential": 40, "by DFT": 15}, "in_ωB97X-D3(BJ)": {"parts": [{"part": "Co", "count": 1, "Hirshfeld_charge_e": 0.01, "Hirshfeld_spin": 2.39}, {"part": "O", "count": 1, "distances_Å": {"Co–O": 1.66}, "Hirshfeld_charge_e": -0.57, "Hirshfeld_spin": 0.56}, {"part": "I", "count": 1, "distances_Å": {"Co–I": 2.52}, "Hirshfeld_charge_e": -0.44, "Hirshfeld_spin": 0.05}], "angles_degrees": {"I–Co–O": [180]}, "zero_point_energy_eV": 0.081, "harmonic_wavenumbers_cm⁻¹": "110 111 210 883", "atoms_Å": "Co 0.000 0.000 0.000; O -1.263 0.575 0.911; I 1.917 -0.879 -1.380"}}], "notes_on_the_results": {"doubts": ["ωB97M-V is 0.71 eV from CCSD(T) for e⁻ + CoOI → CoI + O⁻ (and over 0.35 eV for the adiabatic ionisation energy and 5 more thresholds), so the main value is unsure.", "CCSD(T) is unsure, since its triples move it by 0.69 eV for e⁻ + CoOI → CoI⁺ + O + 2 e⁻.", "The spin–orbit shift, which is only rough for a transition metal's ions, is 0.50 eV for e⁻ + CoOI → CoO + I⁺ + 2 e⁻ (and over 0.3 eV for the vertical ionisation energy).", "In PBE0-D3(BJ) and r²SCAN-D4, CoI⁺ slid away from the electronic state that it started in.", "The methods disagree on the spin of CoI⁻: the doublet is lower in B2GP-PLYP-D3(BJ), by up to 0.13 eV. The relaxed CoI⁻ is taken as the quartet in every method.", "In the reference determinant of B2GP-PLYP-D3(BJ), CoO is a mixture of spins (⟨S²⟩ is 4.24, against 3.75 for a pure quartet), which makes B2GP-PLYP-D3(BJ) less sure.", "The triplet of CoO⁻ lies too close to its quintet to be sure of its spin.", "In ωB97M-V, CoOI⁺ at the neutral's structure is a mixture of spins (⟨S²⟩ is 4.70, against 3.75 for a pure quartet), and no energy is corrected for that."]}, "run_times": ["search over shapes, conformers and spins, with the learned potential OrbMol-v2, 2 runs (2 to 3 atoms): 11 to 15 s each on 4 vCPUs (AMD EPYC).", "ωB97X-D3(BJ) relaxations of a neutral species, with its vibrations, and its single points in four functionals and with spin–orbit coupling, and its ions at that structure, its Hartree–Fock orbitals and its dipole in small fields, in PySCF, 5 runs (1 to 3 atoms): 36 to 736 s each on 4 vCPUs (AMD EPYC).", "CCSD(T) in a quadruple-zeta basis, in PySCF, 12 runs (2 to 3 atoms): 39 to 380 s each on 8 vCPUs (AMD EPYC).", "search over the ions' shapes, conformers and spins, with the learned potential OrbMol-v2 (3 atoms): 30 s on 4 vCPUs (AMD EPYC).", "ωB97X-D3(BJ) relaxations of a cation, with its vibrations, and its single points in four functionals and with spin–orbit coupling, in PySCF, 5 runs (1 to 3 atoms): 7 to 971 s each on 4 vCPUs (AMD EPYC).", "ωB97X-D3(BJ) relaxations of an anion, with its vibrations, and its single points in four functionals and with spin–orbit coupling, in PySCF, 5 runs (1 to 3 atoms): 10 to 829 s each on 4 vCPUs (AMD EPYC).", "CCSD(T) in a quadruple-zeta basis, in PySCF, 6 runs (1 atoms): 5 to 45 s each on 4 vCPUs (AMD EPYC)."]}